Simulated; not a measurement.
{"formula": "SrSn2Sb", "space_group": "P4/mmm", "property": "electric field gradients and quadrupole couplings", "method": {"name": "r²SCAN+rVV10", "program": "dft", "known_error": "In our tests on 74 crystals, 83 quadrupole couplings of various elements lay typically 10% from the measured ones, and within 25% four times in five, though small ones can be far off."}, "notes": ["The gradients are for atoms at rest. Vzz is the tensor's principal value of largest size. A coupling is the size of eQVzz/h, for the isotope's tabulated quadrupole moment Q (Stone, IAEA, INDC(NDS)-0833, 2021).", "Spin–orbit coupling is left out, which can move the gradients at and beside Sn and Sb. In our tests it moved some heavy elements' by next to nothing, and Bi's in Bi₂Se₃ by over half."], "caution": "Some of these results are doubtful; see the notes after them.", "values": {"sites": {"Sr": {"Vzz_1e21_V_per_m2": 1.99, "asymmetry": 0.0, "isotope": "87Sr", "quadrupole_coupling_size_MHz": 14.7, "highest_NQR_line_MHz": 2.45}, "Sn": {"Vzz_1e21_V_per_m2": 12.8, "asymmetry": 0.9}, "Sb": {"Vzz_1e21_V_per_m2": 26.9, "asymmetry": 0.0, "Vzz_axis": "along c", "isotope": "121Sb", "quadrupole_coupling_size_MHz": 353, "highest_NQR_line_MHz": 106}}}, "structure": {"cell": {"a": 4.723, "c": 5.079}, "sites": [["Sr", "1a", 0, 0, 0], ["Sn", "2e", 0, 0.5, 0.5], ["Sb", "1c", 0.5, 0.5, 0]], "relaxed_in": "r²SCAN+rVV10", "starting_structure": "a calculated one from the Alexandria database"}, "ground_state": {"method": "r²SCAN+rVV10", "program": "dft", "energy_above_hull_meV_per_atom": 134, "magnetic_order": "none"}, "notes_on_the_results": {"notes": ["By Löwdin's projections, Sb's p orbital along the axis of Vzz holds 0.95 electrons, and the two across it 1.18 each on average. These counts move charge from anions to cations, so they compare only between sites with like neighbours, and to about 0.03 electron. In our tests such counts followed large changes of a gradient, but not always those of about 10%.", "At Sr and Sn, a coarser mesh of k-points may change the gradient by up to a quarter, or by 0.04 × 10²¹ V/m² where it is small.", "Where the asymmetry is near 1, Vzz's sign and axis say little."]}, "run_times": {"this_property": ["r²SCAN+rVV10 single point with electric field gradients, 2 runs (4 atoms): 9 s (3,528 k-points) and 13 s (8,670 k-points) on 16 vCPUs (Intel Xeon).", "r²SCAN+rVV10 single point (4 atoms, 1,764 k-points): 26 s on 4 vCPUs (Intel Xeon).", "Together these used 7.6 vCPU-minutes."]}}